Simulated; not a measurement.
{"material": "amorphous SiO₂/largely crystalline HfO₂ with an oxide layer of 50% Ce and 50% Sc", "family": "dipole layers between amorphous silica and largely crystalline hafnia", "design": {"dopant": "Sc", "codopant": "Ce", "share": 50}, "added_cations_1e14_per_cm2": {"Ce": 3.63, "Sc": 3.63}, "method": "Learned potentials made this structure. NEP89 quenched the two films, and PET-MAD relaxed them, and then, with every mass set to 25 u, melted the middle of the stack at 5000 K, held it at 3200 K for 4.5 ps, cooled it to 1400 K in 9 ps and then to 100 K, and relaxed it. r²SCAN at 500 eV (PAW, Γ point, dipole correction) then relaxed it for up to 12 steps, towards 0.12 eV/Å. Atoms tagged 0 stayed where the potentials put them, and those tagged 2 moved as one body. The undoped stacks' and crystalline oxides' values were calculated beforehand in the DFT code, with the same PAW files. A threshold shift is the vacuum step of a blank, which is the same stack with a layer of HfO₂, less this stack's.", "check_against_measurements": "This method missed its check: for six elements, differences between mean shifts were 0.32 V off, where 0.25 was allowed and predicting no change gives 0.44. That supports a large change's direction, and not its size. The other quantities are unchecked. No measured shift was compared for Ce. Measured with Sc alone, in other stacks: −0.05 V for a whole film of its oxide, with fixed charge taken out (Adachi et al., ECS Transactions 11(4), 157, 2007).", "limits": "There is no silicon channel, gate metal or fixed charge, and the layer was put at the interface by hand. The potentials have no explicit long-range electrostatics. PET-MAD's energies favour large dipoles more than r²SCAN's do, so it probably exaggerates differences between layers. The slab's free faces can set its gap. The melt's height is fixed by an assumed volume for each oxide, which the added thickness mostly repeats.", "note": "This is one small glass. Its step scatters from glass to glass by 0.6 to 1.2 V, depending on the layer, so only the mean of many is a prediction. A state's shares are as the DFT code divides it among the atoms, and another division would give other shares.", "zero_of_the_shifts": "The blank only adds HfO₂ to HfO₂, which should shift nothing, yet its vacuum step lies 0.26 ± 0.05 V from that of the stack with no layer, for an unknown cause. So the zero of these shifts is unsure by about that much, and those from the blank were mostly more negative than the measured ones.", "threshold_shift_of_all_cells_V": {"mean": -0.417, "standard_error": 0.062, "cells": 126, "mean_from_the_stack_with_no_layer": -0.152}, "left_out_of_the_mean_because": "the gap was under 0.2 eV", "r2SCAN": {"vacuum_step_hafnia_less_silica_eV": 0.318, "slab_gap_eV": 0.154, "highest_filled_state_shares": {"O": 0.95, "Si": 0.0, "Hf": 0.05, "Ce": 0.0, "Sc": 0.0}, "lowest_empty_state_shares": {"O": 0.03, "Si": 0.0, "Hf": 0.0, "Ce": 0.97, "Sc": 0.0}, "threshold_shift_V": -1.344, "largest_force_left_eV_per_angstrom": 0.74, "dopants": {"Ce": {"effective_coordination_number": 4.33, "oxygen_bond_angstrom": 2.182, "share_of_its_oxygens_on_Si": 0.65, "share_of_its_oxygens_on_Hf": 0.35}, "Sc": {"effective_coordination_number": 4.78, "oxygen_bond_angstrom": 2.044, "share_of_its_oxygens_on_Si": 0.35, "share_of_its_oxygens_on_Hf": 0.71}}, "Si_O_Si_bridges": 39, "oxygens_on_one_Si": 18, "O_O_bonds": 0}, "structure_from_the_learned_potentials": {"cell_angstrom": [10.5, 10.5, 29.0], "elements": "O Si O Si O O O O O O Si O Si O O O O Si O Si O O O Si O O Si O O O O Si Si Si O O Si O Si O O O O O O O Si Si Si O Si O Si Si O Si O O O O Si O Si Si O O O O O O Si O O Hf O O O O O O O Hf O O Hf O O Hf Hf Hf Hf O O O O O Hf O O O O O Hf O Hf Hf Hf O Hf O Hf Hf O O O Hf O Hf Hf O O O O Hf O O O O O O Hf O O Hf O O Hf O O Hf Hf O O O O Ce O Sc Ce Sc Sc O O O O Ce O O O Ce O O O O Sc O", "tags": "1000110001011011010110111001100111110001110011100010011110000100000001001121121222111222111222112121122121211221121121122122122221122211211222111111111111111111111111", "positions_angstrom": [[2.482, 6.123, 11.665], [8.499, 0.38, 6.366], [6.005, 5.307, 7.958], [9.253, 5.872, 6.901], [6.152, 1.74, 12.107], [6.475, 3.646, 10.232], [2.183, 1.842, 8.146], [8.112, 10.235, 7.809], [0.698, 2.908, 6.226], [6.57, 9.089, 9.559], [9.8, 2.844, 7.073], [9.175, 5.01, 10.288], [1.011, 2.195, 9.194], [5.594, 0.103, 7.339], [0.1, 3.086, 12.022], [8.498, 2.456, 10.917], [1.512, 9.627, 7.815], [7.269, 8.346, 10.876], [10.091, 1.973, 8.41], [9.525, 6.554, 9.748], [4.2, 4.357, 9.331], [7.318, 10.379, 5.354], [6.621, 1.137, 9.546], [3.416, 5.868, 12.985], [6.407, 7.148, 11.502], [7.854, 5.862, 6.068], [1.434, 7.113, 6.052], [7.717, 0.803, 13.949], [2.857, 8.179, 9.744], [1.994, 0.681, 5.786], [9.397, 4.352, 7.439], [8.595, 10.21, 13.093], [0.453, 1.486, 11.936], [2.556, 5.624, 15.718], [9.749, 0.463, 12.254], [2.298, 4.195, 16.463], [5.011, 2.874, 6.151], [5.503, 6.865, 5.85], [4.252, 7.87, 5.858], [8.724, 7.715, 10.517], [1.675, 0.943, 12.865], [1.027, 1.182, 10.446], [9.069, 6.907, 8.164], [4.816, 9.271, 5.142], [0.592, 6.698, 9.98], [0.222, 0.878, 15.142], [6.115, 1.098, 13.644], [2.5, 8.381, 8.207], [2.096, 2.129, 6.542], [8.59, 2.023, 6.343], [1.675, 0.534, 14.459], [5.71, 4.23, 5.57], [5.738, 3.947, 8.834], [9.248, 3.826, 11.426], [2.038, 9.462, 14.559], [6.93, 2.132, 10.754], [9.292, 6.712, 15.07], [1.685, 7.072, 7.671], [0.053, 6.23, 5.933], [9.991, 10.393, 6.06], [1.025, 9.971, 6.285], [2.532, 1.663, 15.233], [6.66, 10.376, 8.521], [6.28, 5.552, 6.357], [3.852, 8.416, 7.325], [5.303, 1.534, 5.269], [3.381, 3.003, 6.117], [5.571, 2.79, 7.695], [1.128, 8.597, 5.457], [4.03, 6.314, 15.874], [5.718, 0.02, 5.716], [2.946, 6.941, 5.366], [4.565, 10.062, 16.744], [0.806, 2.602, 16.38], [6.351, 9.376, 22.038], [7.4, 8.211, 18.628], [2.461, 1.929, 17.826], [6.349, 4.129, 22.039], [6.674, 5.202, 14.321], [8.102, 3.803, 23.85], [8.101, 9.054, 23.851], [4.599, 5.243, 22.332], [7.959, 5.452, 20.253], [1.098, 0.168, 20.208], [9.919, 1.413, 19.688], [9.85, 9.377, 22.034], [1.108, 1.361, 23.797], [8.1, 10.492, 22.324], [9.715, 4.723, 19.512], [2.774, 1.206, 19.763], [8.686, 4.879, 14.762], [9.853, 1.402, 21.843], [4.602, 1.361, 23.797], [2.848, 4.13, 22.04], [7.922, 5.176, 16.566], [7.627, 9.474, 12.025], [4.602, 10.491, 22.325], [4.536, 0.203, 20.07], [1.098, 3.801, 23.858], [10.089, 1.205, 17.584], [3.762, 7.46, 13.309], [6.35, 6.653, 21.848], [2.85, 7.907, 23.429], [8.766, 2.989, 19.55], [2.85, 2.654, 23.424], [2.157, 4.059, 18.735], [9.851, 2.656, 23.425], [1.808, 8.325, 19.203], [8.248, 7.184, 17.004], [1.096, 9.054, 23.852], [1.1, 5.242, 22.332], [6.425, 6.842, 19.756], [0.276, 3.944, 17.883], [2.853, 1.407, 21.837], [5.628, 2.168, 14.732], [3.214, 7.164, 19.846], [4.596, 3.801, 23.853], [6.481, 10.354, 18.957], [9.154, 10.461, 16.271], [9.854, 4.126, 22.038], [8.093, 1.364, 23.795], [1.095, 5.257, 20.17], [1.106, 6.614, 23.801], [1.099, 10.493, 22.324], [3.807, 3.119, 19.631], [2.855, 6.657, 21.845], [2.849, 9.381, 22.042], [9.85, 6.653, 21.848], [8.102, 6.613, 23.803], [2.442, 5.256, 14.123], [5.612, 3.73, 19.05], [6.349, 1.404, 21.839], [4.602, 9.051, 23.851], [6.351, 7.905, 23.429], [2.628, 6.023, 18.297], [10.034, 3.508, 15.192], [9.851, 7.909, 23.427], [1.109, 2.652, 19.92], [6.013, 1.803, 18.488], [6.348, 2.656, 23.422], [8.102, 5.243, 22.33], [4.601, 6.61, 23.807], [4.886, 8.134, 19.56], [8.115, 0.19, 20.041], [1.456, 6.828, 15.975], [4.476, 1.724, 16.509], [5.276, 10.218, 13.827], [0.892, 7.286, 17.918], [2.42, 5.458, 9.633], [5.848, 5.428, 16.194], [0.258, 8.032, 14.757], [4.952, 3.776, 17.163], [6.206, 5.619, 18.236], [1.176, 3.745, 9.585], [4.715, 5.475, 20.234], [4.7, 8.599, 15.229], [4.596, 4.904, 12.545], [8.428, 4.493, 12.651], [7.42, 10.45, 17.115], [2.16, 8.439, 11.894], [9.195, 9.378, 14.346], [0.553, 7.895, 12.784], [6.45, 7.518, 15.982], [9.896, 8.665, 16.79], [6.452, 5.37, 12.368], [9.637, 6.409, 18.3]]}, "structure_after_r2SCAN": {"cell_angstrom": [10.5, 10.5, 29.0], "elements": "O Si O Si O O O O O O Si O Si O O O O Si O Si O O O Si O O Si O O O O Si Si Si O O Si O Si O O O O O O O Si Si Si O Si O Si Si O Si O O O O Si O Si Si O O O O O O Si O O Hf O O O O O O O Hf O O Hf O O Hf Hf Hf Hf O O O O O Hf O O O O O Hf O Hf Hf Hf O Hf O Hf Hf O O O Hf O Hf Hf O O O O Hf O O O O O O Hf O O Hf O O Hf O O Hf Hf O O O O Ce O Sc Ce Sc Sc O O O O Ce O O O Ce O O O O Sc O", "tags": "1000110001011011010110111001100111110001110011100010011110000100000001001121121222111222111222112121122121211221121121122122122221122211211222111111111111111111111111", "positions_angstrom": [[2.491, 6.454, 11.772], [8.499, 0.38, 6.366], [6.005, 5.307, 7.958], [9.253, 5.872, 6.901], [6.081, 1.761, 12.05], [6.485, 3.656, 10.209], [2.183, 1.842, 8.146], [8.112, 10.235, 7.809], [0.698, 2.908, 6.226], [6.563, 9.091, 9.55], [9.8, 2.844, 7.073], [9.108, 5.017, 10.28], [1.018, 2.241, 9.178], [5.594, 0.103, 7.339], [0.112, 3.19, 11.995], [8.465, 2.51, 10.997], [1.512, 9.627, 7.815], [7.294, 8.388, 10.87], [10.091, 1.973, 8.41], [9.506, 6.536, 9.74], [4.19, 4.361, 9.332], [7.318, 10.379, 5.354], [6.658, 1.146, 9.533], [3.448, 6.055, 13.03], [6.402, 7.234, 11.53], [7.854, 5.862, 6.068], [1.434, 7.113, 6.052], [7.681, 0.896, 13.9], [2.853, 8.26, 9.756], [1.994, 0.681, 5.786], [9.397, 4.352, 7.439], [8.598, 10.34, 13.021], [0.481, 1.592, 11.918], [2.626, 5.947, 15.82], [9.75, 0.619, 12.22], [2.379, 4.576, 16.66], [5.011, 2.874, 6.151], [5.503, 6.865, 5.85], [4.252, 7.87, 5.858], [8.734, 7.712, 10.521], [1.714, 1.048, 12.824], [1.065, 1.256, 10.444], [9.069, 6.907, 8.164], [4.816, 9.271, 5.142], [0.586, 6.584, 9.938], [0.355, 1.094, 15.14], [6.06, 1.178, 13.605], [2.5, 8.381, 8.207], [2.096, 2.129, 6.542], [8.59, 2.023, 6.343], [1.816, 0.849, 14.468], [5.71, 4.23, 5.57], [5.738, 3.947, 8.834], [9.209, 3.89, 11.471], [2.347, 9.819, 14.648], [6.921, 2.151, 10.744], [9.484, 6.942, 14.817], [1.685, 7.072, 7.671], [0.053, 6.23, 5.933], [9.991, 10.393, 6.06], [1.025, 9.971, 6.285], [2.574, 2.158, 15.064], [6.66, 10.376, 8.521], [6.28, 5.552, 6.357], [3.852, 8.416, 7.325], [5.303, 1.534, 5.269], [3.381, 3.003, 6.117], [5.571, 2.79, 7.695], [1.128, 8.597, 5.457], [4.109, 6.594, 16.013], [5.718, 0.02, 5.716], [2.946, 6.941, 5.366], [4.819, 10.294, 16.921], [0.787, 2.94, 16.444], [6.114, 9.944, 21.925], [7.329, 8.371, 18.563], [2.361, 2.054, 17.667], [6.112, 4.698, 21.927], [6.685, 5.377, 14.366], [7.865, 4.372, 23.738], [7.864, 9.623, 23.738], [4.362, 5.812, 22.22], [7.87, 5.978, 20.161], [0.78, 0.658, 20.102], [9.574, 1.802, 19.584], [9.613, 9.946, 21.922], [0.871, 1.929, 23.685], [7.863, 11.061, 22.212], [9.538, 5.17, 19.343], [2.515, 1.592, 19.646], [8.726, 5.165, 14.794], [9.616, 1.971, 21.731], [4.365, 1.929, 23.684], [2.61, 4.699, 21.927], [7.999, 5.689, 16.59], [7.665, 9.572, 11.953], [4.364, 11.06, 22.213], [4.272, 0.64, 19.998], [0.861, 4.37, 23.745], [9.895, 1.622, 17.476], [3.917, 7.613, 13.392], [6.113, 7.222, 21.736], [2.613, 8.476, 23.317], [8.432, 3.448, 19.346], [2.613, 3.223, 23.312], [2.071, 4.621, 18.858], [9.614, 3.225, 23.313], [1.909, 9.087, 18.919], [8.311, 7.738, 16.946], [0.859, 9.623, 23.739], [0.863, 5.81, 22.22], [6.244, 7.058, 19.671], [0.224, 4.381, 17.791], [2.616, 1.976, 21.725], [5.59, 2.275, 14.652], [3.186, 7.925, 19.809], [4.359, 4.37, 23.741], [6.215, 10.361, 18.771], [9.139, 10.803, 16.118], [9.616, 4.695, 21.926], [7.856, 1.933, 23.682], [0.828, 5.734, 20.09], [0.869, 7.182, 23.689], [0.862, 11.062, 22.212], [3.794, 3.509, 19.386], [2.618, 7.226, 21.733], [2.612, 9.95, 21.93], [9.613, 7.221, 21.735], [7.865, 7.181, 23.691], [2.554, 5.485, 14.243], [5.727, 3.706, 18.963], [6.112, 1.972, 21.726], [4.364, 9.619, 23.738], [6.114, 8.473, 23.317], [2.496, 6.627, 18.415], [10.026, 3.751, 15.146], [9.614, 8.478, 23.314], [0.972, 3.124, 19.772], [5.954, 1.839, 18.237], [6.111, 3.224, 23.31], [7.865, 5.811, 22.218], [4.364, 7.179, 23.695], [4.968, 8.713, 19.318], [7.902, 0.572, 19.893], [1.566, 7.192, 15.956], [4.379, 1.991, 16.455], [5.197, 10.31, 13.738], [0.918, 7.833, 17.86], [2.432, 5.505, 9.801], [5.935, 5.653, 16.267], [0.358, 8.315, 14.685], [5.214, 3.868, 16.974], [6.09, 5.613, 18.328], [1.209, 3.795, 9.535], [4.393, 6.182, 20.167], [4.705, 8.822, 15.384], [4.552, 5.058, 12.48], [8.433, 4.605, 12.694], [7.513, 10.344, 17.018], [2.62, 8.828, 12.008], [9.246, 9.565, 14.268], [0.874, 8.498, 12.695], [6.472, 7.798, 15.917], [10.008, 9.036, 16.614], [6.454, 5.465, 12.439], [9.654, 6.917, 18.216]]}, "run_times": ["melt and quench of 2 cells with the learned potential PET-MAD, 64 runs (166 atoms): 2,159 to 4,455 s each on 4 vCPUs (AMD EPYC, Intel Xeon).", "r²SCAN relaxation, 127 runs (166 atoms): 387 to 5,953 s each on 16 vCPUs (AMD EPYC, Intel Xeon).", "HSE06 single point, 4 runs (166 atoms): 468 to 1,099 s each on 16 vCPUs (AMD EPYC, Intel Xeon)."]}